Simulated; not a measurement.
{"material": "amorphous Zr₅₉Hf₃₅Ti₆ oxide", "family": "amorphous high-κ oxides", "design": {"base": "Zr", "second": "Ti", "second_percent": 6, "third": "Hf", "third_percent": 35, "fourth": null, "fourth_percent": 0, "nitrogen": 0}, "nominal_atomic_percent": {"Hf": 11.67, "O": 66.67, "Ti": 2.0, "Zr": 19.67}, "method": "One cell of this glass, which learned potentials quenched from the melt and DFT then relaxed. One cell's values scatter about the glass's. Springs kept the hot anions from pairing. So fast a quench leaves more disorder than a real glass has, and the composition may really crystallise or unmix. VASP then calculated the cells in r²SCAN+rVV10 at one k-point, without spin. A cell counts as relaxed if no force is over 0.15 eV/Å. A learned potential proposes how the ions follow a strain or a field, and directions in which it slides are pinned. That can leave one cell's modulus a fifth too high. The moduli are Voigt's averages, an upper bound. Neighbours are counted within 1.32 times the cation's usual distance to its three nearest anions, and their means are over the cations. The mean bond length averages each kind of bond's median. The formation energy is from the elements' crystals and molecules, whose runs had their own cutoff and k-meshes, with no correction. The electrons' responses are plain r²SCAN's. The spectrum is of independent electrons on a finer mesh, with the empty bands raised by HSE06's shift. Tauc's line is fitted where α is 30,000 to 200,000 per cm, and no gap is given where it ends well below the cells' lowest transitions. The index is at 633 nm, from ε∞ in a finite field, with that spectrum's dispersion.", "check_against_measurements": {"summary": "Against measurements on dense films and bulk glasses of oxides and oxynitrides, this method's mean error, and its root-mean-square error in a change, were: density 1% low and 5% (45 cases); Young's modulus 18% low and 21% (29 cases); index 1% high and 3% (34 cases); dielectric constant κ 3% low and 37% (76 cases); Tauc gap 13% low and 23% (31 cases, and 1 with no value). Over amorphous materials of all sorts, they were 1% high and 2% for 50 bond lengths, and 1% high and 13% for 53 coordination numbers. No formation energy or thermal conductivity was compared.", "properties": {"density": {"bar": "met", "least_change_taken_as_resolved": "12%"}, "Young's modulus": {"bar": "missed, with an error in a change of 21% (23% among films), against a bar of 11% and 64% for predicting no change", "least_change_taken_as_resolved": "26%"}, "refractive index": {"bar": "missed, with an error in a change of 4.1% among films, against a bar of 3.5% and 19% for predicting no change", "least_change_taken_as_resolved": "7%"}, "dielectric constant κ": {"bar": "missed, with an error in a change of 37% (45% among films), against a bar of 15% and 90% for predicting no change", "least_change_taken_as_resolved": "57%"}, "Tauc gap": {"bar": "missed, with an error in a change of 23%, against a bar of 9% and 39% for predicting no change", "least_change_taken_as_resolved": "26%"}, "mean bond length": {"bar": "missed, with an error in a change of 2.7% among films, against a bar of 2% and 22% for predicting no change", "least_change_taken_as_resolved": "4%"}, "mean coordination number": {"bar": "missed, with an error in a change of 13% (15% among films), against a bar of 10% and 69% for predicting no change", "least_change_taken_as_resolved": "17%"}}}, "known_limit": "In the comparison with measurements, five of nine films with much La or Zr had a calculated κ of 1.6 to 1.8 times the measured one, though two of LaLuO₃ had a third too little. So a rise in κ that comes from adding either may not be real.", "atoms_in_the_cell": {"Hf": 12, "O": 68, "Ti": 2, "Zr": 20}, "density_g_per_cm3": 6.677, "youngs_modulus_gpa": 122.676, "mean_coordination": 6.265, "mean_bond_length_angstrom": 2.104, "formation_energy_ev_per_atom": -3.648, "bulk_modulus_gpa": 125.96, "shear_modulus_gpa": 45.854, "failures": [], "structure_from_the_learned_potential": {"cubic_cell_side_angstrom": 10.873, "positions_angstrom": {"Hf": [[5.487, 7.116, 9.685], [6.676, 0.635, 3.11], [5.929, 3.651, 0.602], [3.321, 5.497, 4.539], [1.363, 8.11, 1.381], [6.474, 5.82, 3.361], [4.231, 4.17, 8.518], [5.993, 8.714, 1.563], [9.907, 0.397, 6.911], [4.101, 2.727, 3.055], [9.16, 9.159, 2.855], [6.848, 2.239, 8.095]], "O": [[10.129, 3.227, 1.437], [10.803, 3.35, 9.522], [5.311, 1.374, 4.384], [5.417, 2.841, 9.64], [7.72, 7.641, 2.176], [2.689, 9.506, 2.071], [2.182, 6.908, 0.008], [9.492, 0.952, 10.534], [2.258, 4.101, 3.329], [3.09, 0.457, 9.38], [8.385, 1.531, 3.375], [8.536, 1.948, 6.964], [1.691, 9.345, 4.347], [7.105, 5.328, 1.362], [4.609, 6.215, 7.906], [5.869, 3.853, 7.288], [3.139, 7.408, 5.288], [7.166, 6.383, 8.848], [7.5, 6.745, 4.869], [1.561, 1.77, 0.1], [8.28, 3.335, 9.072], [10.656, 9.304, 7.05], [5.691, 2.118, 1.954], [9.461, 9.028, 9.527], [7.536, 4.199, 3.906], [5.235, 5.56, 5.163], [4.746, 4.818, 2.752], [10.233, 3.952, 5.18], [6.714, 8.711, 10.401], [5.379, 0.85, 7.474], [6.143, 8.012, 6.629], [0.448, 6.43, 5.372], [0.425, 2.33, 3.519], [0.418, 0.439, 8.497], [0.442, 2.502, 7.063], [10.242, 7.746, 1.655], [2.096, 1.117, 5.378], [1.423, 9.606, 10.819], [10.747, 10.236, 2.333], [7.686, 2.827, 0.615], [6.938, 0.588, 9.452], [9.68, 8.267, 4.575], [8.287, 4.833, 6.561], [4.559, 8.775, 8.822], [10.343, 5.478, 8.134], [3.238, 2.51, 7.613], [9.534, 5.498, 2.969], [5.18, 10.048, 2.852], [2.645, 1.331, 2.479], [3.573, 3.469, 1.097], [5.242, 7.571, 3.236], [8.211, 10.227, 7.1], [8.852, 7.301, 6.886], [2.176, 8.603, 7.486], [4.767, 7.367, 0.701], [9.548, 5.848, 10.664], [4.149, 9.876, 5.605], [7.605, 9.866, 4.105], [2.31, 4.3, 9.182], [4.729, 10.501, 0.388], [3.696, 3.087, 5.004], [7.667, 10.22, 1.539], [1.315, 4.867, 0.899], [10.318, 0.23, 5.033], [4.783, 5.206, 10.357], [0.378, 7.375, 9.241], [2.602, 6.885, 2.702], [2.295, 4.825, 6.055]], "Ti": [[9.279, 2.713, 10.673], [8.896, 6.243, 1.455]], "Zr": [[2.773, 0.148, 0.624], [1.618, 2.1, 8.875], [9.43, 5.942, 5.122], [9.165, 7.066, 8.834], [9.678, 3.679, 7.558], [3.322, 5.592, 1.158], [0.937, 0.308, 3.766], [4.047, 1.251, 5.977], [0.764, 5.437, 9.844], [3.728, 8.859, 3.742], [0.903, 8.241, 5.778], [4.127, 8.255, 6.865], [5.017, 10.67, 9.297], [1.309, 3.037, 1.696], [9.238, 3.258, 3.38], [0.824, 9.292, 8.87], [7.87, 8.803, 5.824], [6.565, 5.857, 6.708], [8.224, 10.3, 10.423], [1.448, 3.179, 5.331]]}}, "structure_relaxed_by_dft": {"cubic_cell_side_angstrom": 10.86, "positions_angstrom": {"Hf": [[5.505, 7.105, 9.677], [6.673, 0.638, 3.088], [5.874, 3.657, 0.567], [3.306, 5.511, 4.52], [1.311, 8.185, 1.469], [6.461, 5.796, 3.372], [4.197, 4.171, 8.475], [5.988, 8.687, 1.562], [9.919, 0.397, 6.879], [4.133, 2.747, 3.051], [9.144, 9.15, 2.869], [6.844, 2.234, 8.079]], "O": [[10.127, 3.247, 1.436], [10.774, 3.338, 9.508], [5.339, 1.392, 4.377], [5.374, 2.823, 9.612], [7.708, 7.636, 2.224], [2.72, 9.539, 2.089], [2.093, 6.954, 0.076], [9.462, 0.959, 10.577], [2.237, 4.117, 3.341], [3.059, 0.449, 9.356], [8.431, 1.475, 3.292], [8.528, 1.937, 6.949], [1.691, 9.307, 4.33], [7.021, 5.381, 1.335], [4.589, 6.228, 7.901], [5.863, 3.85, 7.282], [3.123, 7.404, 5.297], [7.159, 6.348, 8.804], [7.494, 6.708, 4.871], [1.58, 1.783, 0.111], [8.261, 3.326, 9.056], [10.667, 9.312, 7.042], [5.683, 2.099, 1.92], [9.496, 9.021, 9.529], [7.444, 4.102, 3.847], [5.215, 5.571, 5.173], [4.695, 4.839, 2.792], [10.22, 3.939, 5.156], [6.786, 8.614, 10.423], [5.381, 0.864, 7.447], [6.153, 8.004, 6.622], [0.482, 6.412, 5.37], [0.423, 2.306, 3.503], [0.382, 0.451, 8.511], [0.435, 2.473, 7.036], [10.185, 7.712, 1.67], [2.073, 1.079, 5.377], [1.436, 9.602, 10.824], [10.831, 10.092, 2.314], [7.667, 2.89, 0.62], [6.925, 0.588, 9.441], [9.665, 8.229, 4.564], [8.287, 4.81, 6.531], [4.62, 8.781, 8.813], [10.298, 5.464, 8.14], [3.221, 2.496, 7.594], [9.438, 5.485, 2.983], [5.195, 10.037, 2.85], [2.669, 1.354, 2.486], [3.602, 3.499, 1.098], [5.232, 7.551, 3.215], [8.222, 10.211, 7.109], [8.868, 7.292, 6.875], [2.21, 8.634, 7.489], [4.718, 7.386, 0.677], [9.529, 5.852, 10.655], [4.151, 9.862, 5.597], [7.596, 9.863, 4.111], [2.294, 4.308, 9.163], [4.746, 10.472, 0.368], [3.66, 3.037, 4.993], [7.659, 10.192, 1.536], [1.34, 4.857, 0.893], [10.291, 0.185, 4.979], [4.763, 5.209, 10.323], [0.409, 7.36, 9.151], [2.583, 6.917, 2.721], [2.32, 4.803, 6.063]], "Ti": [[9.257, 2.726, 10.677], [8.85, 6.245, 1.454]], "Zr": [[2.792, 0.157, 0.631], [1.601, 2.102, 8.868], [9.446, 5.944, 5.13], [9.155, 7.065, 8.829], [9.66, 3.662, 7.541], [3.307, 5.653, 1.152], [0.957, 0.301, 3.752], [4.046, 1.219, 5.949], [0.751, 5.453, 9.846], [3.738, 8.855, 3.749], [0.938, 8.226, 5.793], [4.135, 8.208, 6.881], [4.992, 10.7, 9.262], [1.328, 3.043, 1.707], [9.204, 3.24, 3.364], [0.834, 9.302, 8.878], [7.867, 8.792, 5.819], [6.569, 5.84, 6.704], [8.222, 10.281, 10.403], [1.455, 3.165, 5.321]]}}, "run_times": ["melt and quench on the learned potential PET-MAD-S 1.6 (with VASP's single points, to correct its pressure), 6 runs (99 to 102 atoms): 6,862 to 10,699 s each on 4 vCPUs (AMD EPYC).", "r²SCAN+rVV10 relaxation in VASP, 6 runs (99 to 102 atoms): 423 to 1,552 s each on 16 vCPUs (AMD EPYC, Intel Xeon).", "r²SCAN response to a field in VASP, 4 runs (102 atoms): 954 to 4,270 s each on 16 vCPUs (AMD EPYC, Intel Xeon).", "r²SCAN+rVV10 force constants in VASP, 4 runs (102 atoms): 329 to 963 s each on 16 vCPUs (AMD EPYC, Intel Xeon).", "r²SCAN+rVV10 elastic constants in VASP, 6 runs (99 to 102 atoms): 505 to 2,204 s each on 16 vCPUs (AMD EPYC).", "HSE06 levels in VASP, 4 runs (102 atoms): 209 to 333 s each on 16 vCPUs (AMD EPYC, Intel Xeon).", "r²SCAN optical spectrum in VASP, 4 runs (102 atoms): 665 to 1,056 s each on 16 vCPUs (AMD EPYC, Intel Xeon)."]}